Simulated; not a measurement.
{"formula": "CaHg4F12", "space_group": "I4/mmm", "property": "optical response and colour of a metal", "method": {"name": "r²SCAN", "program": "dft", "known_error": "In our tests on 21 metals, its reflectance near 633 nm missed the measured one by 4 percentage points in the median, but by 19 to 28 in copper, TiN and AuAl₂, and in an earlier test by 38 in VN."}, "notes": ["The spectrum is that of independent particles, without local fields or spin–orbit coupling. The free electrons' damping isn't calculated, but taken as 0.1 eV. The transitions between bands are smeared by 0.1 eV, and their lifetimes, which would smooth peaks and dips, are left out.", "A reflectance is a flat surface's at normal incidence, and the colour is that of its mirror reflection in daylight. They and ε are means over polarisations. The film is free-standing and has that mean ε, and the sunlight is AM1.5G. The sphere is far smaller than the wavelength, and a value for a range is a mean over photon energy.", "The lowest plasmon is taken as the first energy at which ε₁ rises through zero with an ε₂ under 2, or under 5 if that zero is sharp. The strongest peak of energy loss can lie far higher."], "caution": "The crystal's structure or ground state is in some doubt; see the notes after the results.", "structure": {"cell": {"a": 8.616, "c": 8.239}, "sites": [["Ca", "2a", 0, 0, 0], ["Hg", "8f", 0.25, 0.25, 0.25], ["F", "8h", 0.2964, 0.2964, 0], ["F", "16n", 0, 0.2222, 0.1734]], "relaxed_in": "r²SCAN", "starting_structure": "a calculated one from the Alexandria database"}, "values": {"unscreened_plasma_energy_of_free_electrons_eV": 2.38, "least_unscreened_plasma_energy_over_polarisations_eV": 1.81, "polarisation_of_plasmon_and_onset": "along c", "lowest_plasmon_eV": 1.87, "interband_onset_eV": null, "width_of_clear_window_above_plasmon_eV": 0.4, "reflectance_percent": {"450 nm": 6, "550 nm": 5, "633 nm": 4, "650 nm": 5}, "permittivity_at_633_nm": {"ε1": 1.4, "ε2": 0.39}, "interband_ε2": {"0.5 eV": 4.1, "0.75 eV": 3.6, "1 eV": 1.0, "1.25 eV": 0.55, "1.5 eV": 0.26, "2 eV": 0.4, "3 eV": 0.37, "5 eV": 1.8}, "colour_CIELAB": {"L*": 28, "a*": -6, "b*": -3, "C*": 7}, "sunlight_absorbed_by_an_opaque_piece_percent": 68, "daylight_through_a_10_nm_film_percent": 90, "width_of_hyperbolic_range_eV": 0.26, "absorption_of_a_small_sphere_in_water_um2_per_um3": {"400 to 700 nm": 9.5, "700 to 1350 nm": 29}, "mean_interband_ε2_from_800_to_2500_nm": 1.7}, "ground_state": {"method": "r²SCAN", "program": "dft", "energy_above_hull_meV_per_atom": 63, "magnetic_order": "none"}, "notes_on_the_results": {"notes": ["The free electrons' plasma energy is 2.38 eV (1.8 across c and 3.2 along c). The plasmon is given for light polarised along c, where the crystal conducts best. With the transitions between bands, the lowest plasmon lies at 1.87 eV, where that polarisation's ε₁ rises through zero and ε₂, with the free electrons' part, is 0.41. By axis, the lowest plasmons are: 1.46 eV across c and 1.87 eV along c.", "Up to 8 eV, the mean ε₂ of the transitions between bands has local peaks of 1.4 at 2.6 eV and 2.4 at 5.3 eV. For light polarised along c, the ε₂ of the transitions between bands is already over 1 at 0.3 eV, the lowest energy that is looked at, so no onset is given. But it falls under 1 higher up. Counting only energies below 5 eV, it stays there longest from 2.88 eV, and that stretch ends at 4.73 eV. It stays under 1 from the plasmon up to 2.26 eV, which is a clear window of 0.40 eV.", "At 633 nm, depending on the polarisation, it reflects 2% across c and 6% along c, a contrast of 4 points.", "Between 0.5 and 5 eV, a small sphere of it in water absorbs with its most prominent peak at 1.34 eV, where its cross-section for each volume is 56 μm² per μm³ and ε is −3.4 + 0.94i for the polarisation that absorbs most. The sphere's plasmon needs ε₁ near −3.5 and a small ε₂.", "From 1.53 eV to 1.79 eV the crystal is hyperbolic: ε₁ is negative for one polarisation and positive for another, and in both larger in size than ε₂. The loss matters least at 1.64 eV, where ε is 0.75 + 0.23i across c and −1.3 + 0.42i along c. Its lower end is set by the positive ε₁, and just beyond it ε is 0.28 + 0.30i across c. Its upper end is set by the negative ε₁, and just beyond it ε is −0.36 + 0.37i along c.", "The remaining notes are on the crystal's structure and ground state.", "The ground state's Fermi level lies about 0.6 eV below a gap of about 1.8 eV, with 2 holes between them for every 17 atoms.", "By the formula's charges, there are holes on its Hg or its anions, which r²SCAN may spread too far. So the real crystal may have moments or a gap, as most other salts with such holes do in our calculations."]}, "run_times": {"this_property": ["r²SCAN single point with independent-particle optics (17 atoms, 192 k-points, 183 bands, k·p interpolation between the k-points): 2.9 min on 4 vCPUs (Intel Xeon)."]}}